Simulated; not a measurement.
{"formula": "Co6BP", "space_group": "C2", "property": "band gap", "method": {"name": "HSE06, without phonons or spin–orbit coupling", "program": "dft", "known_error": "In our tests HSE06 closed several narrow gaps, of up to 0.3 eV, and an optical one of 0.75 eV. A zero can also be false where the real crystal has a lower symmetry."}, "notes": ["The run keeps the crystal's symmetry, so it could miss a gap that needs orbitals or charges to order.", "The remaining notes are on the crystal's structure and ground state.", "r²SCAN puts the magnetic metals Cr, Fe and Co too low in energy beside many of their compounds, so one that has been made can seem unstable, most of all where that element is among its competing phases.", "r²SCAN can give a metal moments that are too large, or that the real one lacks, and can choose the wrong order."], "structure": {"cell": {"a": 12.041, "b": 4.278, "c": 8.339, "beta": 132.4}, "sites": [["Co", "4c", 0.0292, 0, 0.3856], ["Co", "4c", 0.0797, 0.2333, 0.9683], ["Co", "4c", 0.1, 0.7709, 0.1928], ["Co", "4c", 0.1383, 0.4789, 0.6492], ["Co", "4c", 0.1717, 0.7484, 0.952], ["Co", "4c", 0.208, 0.2744, 0.4025], ["B", "4c", 0.0222, 0.5077, 0.3133], ["P", "4c", 0.2105, 0.9846, 0.7474]], "relaxed_in": "r²SCAN", "starting_structure": "a calculated one from the Materials Project"}, "values": {"band_gap_eV": 0.0}, "ground_state": {"method": "r²SCAN", "program": "dft", "energy_above_hull_meV_per_atom": 72, "band_gap_eV": 0.0, "magnetic_order": "ferromagnetic"}, "notes_on_the_results": {"notes": ["Neither spin has a gap at the Fermi level in HSE06."]}, "run_times": {"this_property": ["HSE06 single point with band energies (16 atoms, 108 k-points, bands at 16 k-points, spin-polarised): 4.7 min on 16 vCPUs (Intel Xeon).", "HSE06 single point (16 atoms, 108 k-points, spin-polarised): 5.5 min on 16 vCPUs (Intel Xeon).", "Together these used 2.7 vCPU-hours."]}}